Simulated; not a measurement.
{"formula": "BaMg2PtGa", "space_group": "P4/mmm", "property": "relaxed structure and formation energy", "method": {"name": "r²SCAN", "program": "dft", "known_error": "On alloys and other crystals with few anions or none in our tests, it missed measured formation enthalpies by 0.05 eV per atom and volumes by 1.5% on average. Its competing phases and elements may have used any of our builds. Put on one zero, their energies agreed within 0.13 meV per atom in nine of ten, but about one magnetic run in fifty ended in another state."}, "notes": ["A learned potential took the relaxation's first steps, and DFT finished it. No distortion of lower symmetry was looked for, except any that an order of spins or orbitals brings, so the crystal may be unstable against one.", "The values with spin–orbit coupling rest on a further run, with no atom moved and the spins started along c. All the others leave it out.", "The hull is built from a list of measured and predicted phases of these elements, in the same method. Most of those were relaxed by a learned potential and then loosely by DFT, which in a few left the potential's cell as it was.", "In our tests the cohesive energies of 22 transition metals missed by 0.4 eV per atom on average, and a compound carries its elements' errors in proportion.", "The states at the Fermi level are averaged over about 0.1 eV.", "The formation energy is relative to bcc Ba, hcp Mg, fcc Pt and α-Ga.", "Our list of phases has no other structure of this formula, so none was compared.", "r²SCAN can give a metal moments that are too large, or that the real one lacks, and can choose the wrong order."], "values": {"formation_energy_eV_per_atom": -0.564, "energy_above_hull_meV_per_atom": 83, "cohesive_energy_eV_per_atom": 3.36, "band_gap_eV": 0.0, "states_at_fermi_level_per_eV_per_atom": 0.27, "unenhanced_sommerfeld_coefficient_mJ_per_K2_per_mol_of_atoms": 0.64, "density_g_per_cm3": 5.86, "volume_Å3_per_atom": 25.54, "magnetic_order": "ferromagnetic", "kind_of_order_is_decided_in_this_method": true, "net_moment_μB_per_formula_unit": 0.88, "formation_energy_with_spin_orbit_eV_per_atom": -0.555, "band_gap_with_spin_orbit_eV": 0.0, "states_at_fermi_level_with_spin_orbit_per_eV_per_atom": 0.28, "dimensions_of_bonding": 3, "is_polar": false, "nearest_neighbours_Å": {"Pt–Ga": 2.44, "Mg–Pt": 2.56, "Ba–Mg": 3.53}, "neighbours": {"Ba": "8 Mg at 3.53 Å and 4 Ga at 3.62 Å [cuboctahedron]", "Mg": "2 Pt at 2.56 Å (180° apart), 4 Ba at 3.53 Å and 4 Ga at 3.53 Å", "Pt": "2 Ga at 2.44 Å and 4 Mg at 2.56 Å", "Ga": "2 Pt at 2.44 Å (180° apart), 8 Mg at 3.53 Å and 4 Ba at 3.62 Å"}, "shortest_distances_of_other_pairs_Å": {"Mg–Mg": 3.62}, "lowest_mixture_of_other_formulas": [{"formula": "Mg3Pt", "space_group": "P6_3cm", "share_of_atoms": 0.4, "formation_energy_eV_per_atom": -0.62, "structure_is_from": "the Materials Project"}, {"formula": "BaGa2", "space_group": "P6/mmm", "share_of_atoms": 0.3, "formation_energy_eV_per_atom": -0.577, "structure_is_from": "the Materials Project"}, {"formula": "BaMgPt", "space_group": "P4/nmm", "share_of_atoms": 0.3, "formation_energy_eV_per_atom": -0.753, "structure_is_from": "OQMD"}], "energy_above_that_mixture_meV_per_atom": 83}, "structure": {"cell": {"a": 5.115, "c": 4.88}, "sites": [["Ba", "1a", 0, 0, 0], ["Mg", "2e", 0, 0.5, 0.5], ["Pt", "1d", 0.5, 0.5, 0.5], ["Ga", "1c", 0.5, 0.5, 0]], "relaxed_in": "r²SCAN", "before_relaxation": {"source": "a calculated one from the Alexandria database", "space_group": "P4/mmm", "cell": {"a": 5.14, "c": 4.923}, "sites": [["Ba", "1a", 0, 0, 0], ["Mg", "2e", 0, 0.5, 0.5], ["Pt", "1d", 0.5, 0.5, 0.5], ["Ga", "1c", 0.5, 0.5, 0]]}}, "notes_on_the_results": {"notes": ["Its electrons could fill whole bands, but these overlap the next by at least 1.38 eV."]}, "run_times": {"relaxation_and_ground_state": ["The learned potential PET-MAD, first guess at the structure, which DFT may not use (5 atoms): 12 s on 4 vCPUs (Intel Xeon).", "r²SCAN single point, 11 runs: from 6 s (5 atoms, 250 k-points, light settings) to 60 s (10 atoms, 128 k-points, spin-polarised, light settings) on 4 vCPUs (Intel Xeon), summing to 5.1 min.", "r²SCAN single point (20 atoms, 64 k-points, spin-polarised, light settings): 21 s on 16 vCPUs (Intel Xeon).", "r²SCAN relaxation, 2 runs (5 atoms): 17 s (686 k-points, 5 steps) and 29 s (288 k-points, spin-polarised, 2 steps) on 4 vCPUs (Intel Xeon).", "r²SCAN single point with band energies (5 atoms, 686 k-points, bands at 165 k-points, spin-polarised): 7 s on 16 vCPUs (AMD EPYC).", "r²SCAN single point with density of states (5 atoms, 128 k-points, 1,024-point k-mesh for the density of states, spin-polarised): 26 s on 4 vCPUs (Intel Xeon).", "r²SCAN+SOC single point with density of states (5 atoms, 128 k-points, 1,024-point k-mesh for the density of states): 54 s on 16 vCPUs (Intel Xeon).", "Together these used 48 vCPU-minutes."]}}